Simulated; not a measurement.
{"formula": "KCu2NbSe4", "space_group": "Ama2", "property": "point defect", "of": {"defect": "Ho on Cu's site", "site": ["Cu", "4b", 0.25, 0.3929, 0.2453]}, "method": {"name": "HSE06 supercell at one k-point, with the atoms held where r²SCAN+rVV10 left them after a search in PBEsol, and corrected for its size, with the 4f electrons of Ho held in the core, as many as Ho³⁺ has", "program": "VASP 6.6.1, with our DFT code for the band gap and the permittivities, and pydefect 0.10.1 for the correction", "known_error": "This sort of defect wasn't checked systematically, but donors' levels deeper than 0.1 eV were 0.3 eV from measured ones on average, and anion vacancies' 0.5 eV; any level at which the 4f shell of Ho gains or loses an electron is missing, and so is any charge that needs one."}, "notes": ["Charges from +2 to −2 were calculated, in a supercell of 48 atoms whose images lie 9.5 Å apart. There, at one mean-value k-point, away from Γ, VASP relaxed 23 defect structures with PBEsol, and then, with r²SCAN+rVV10, the best at each charge that the defect held. A relaxation stops, often at its first step in the second functional, once it is predicted to gain under 4 meV more in the first or 8 meV in the second, and that gain is counted. One that runs out of steps may have up to 50 meV left. The size correction (after Kumagai and Oba) uses a static permittivity of 8.4 to 14.1 by axis. Of two sites it is on the one that is lowest at a charge of +2, by 0.17 eV in PBEsol. Its other charges were started only there, and on another site its levels may differ.", "The 4f electrons of Ho are held in the core, so any band edge, level or trapping that they would bring is left out.", "Each charge's spin was chosen at a k-point that splits degenerate levels, and in PBEsol unless another came close there, so a higher one may be the true one. Only the nearest neighbours are listed, so longer bonds may be left out.", "The remaining notes are on the crystal's structure and ground state.", "r²SCAN+rVV10 puts Cu's and Ag's filled d levels too high, so such a compound's gap is typically 0.6 to 1.1 eV too narrow, and can close."], "caution": "Some of these results are doubtful; see the notes after them.", "values": {"host_band_gap_eV": 2.21, "stable_charges": [2, 1, 0, -1], "transition_levels": [{"charges": "+2/+1", "above_valence_band_eV": 0.97, "below_conduction_band_eV": 1.24}, {"charges": "+1/0", "above_valence_band_eV": 1.52, "below_conduction_band_eV": 0.69}, {"charges": "0/-1", "above_valence_band_eV": 2.04, "below_conduction_band_eV": 0.17}]}, "structure": {"cell": {"a": 7.62, "b": 18.814, "c": 5.639}, "sites": [["K", "4b", 0.25, 0.1822, 0], ["Cu", "4a", 0, 0, 0.2634], ["Cu", "4b", 0.25, 0.3929, 0.2453], ["Nb", "4b", 0.25, 0.3895, 0.7454], ["Se", "4b", 0.25, 0.2868, 0.4904], ["Se", "4b", 0.25, 0.4972, 0.4972], ["Se", "8c", 0.0089, 0.1076, 0.4964]], "relaxed_in": "r²SCAN+rVV10", "starting_structure": "a measured one from the Crystallography Open Database"}, "ground_state": {"method": "r²SCAN+rVV10", "program": "our DFT code", "energy_above_hull_meV_per_atom": 0, "magnetic_order": "none"}, "notes_on_the_results": {"notes": ["VASP then ran HSE06 on four of the defect's structures and on the perfect cell, with the atoms held. Those are the states that were stable in r²SCAN or might become so, and the hybrid hasn't tested any other charge. The valence-band top is the perfect cell's highest level, moved by r²SCAN's step from its k-point to the true top, and the gap of 2.2 eV is HSE06's by our DFT code.", "As the Fermi level rises through the gap, the defect's charge goes from +2 to +1, then 0, then −1. (+2/+1) lies 0.97 eV above the valence-band top and 1.24 eV below the conduction-band bottom. (+1/0) lies 1.52 eV above the valence-band top and 0.69 eV below the conduction-band bottom. (0/−1) lies 2.04 eV above the valence-band top and 0.17 eV below the conduction-band bottom.", "Counting from the valence-band top, the study from r²SCAN+rVV10's energies, in the same gap, has (+2/+1) at 0.96 eV; (+1/0) at 1.50 eV; (0/−1) at 1.95 eV.", "At a charge of +2, it has 6 Se at 2.70 to 3.17 Å, 2 Cu at 3.07 Å and 1 Nb at 3.20 Å, where Cu had 4 Se at 2.42 Å and 2 Nb at 2.82 Å (of which 1 Nb is now 3.56 Å away), and lies 1.6 Å off the site, and 2 Se atoms have moved 0.8 to 0.9 Å off their sites. At a charge of +1, with one unpaired electron and 67% of the atoms' spin on one Nb, it has 6 Se at 2.75 to 3.17 Å, 1 Nb at 3.07 Å and 2 Cu at 3.08 to 3.12 Å, where Cu had 4 Se at 2.42 Å and 2 Nb at 2.82 Å (of which 1 Nb is now 3.53 Å away), and lies 1.4 Å off the site, and 2 Se atoms have moved 0.7 to 0.9 Å off their sites. At a charge of 0, with two unpaired electrons and 89% of the atoms' spin on two Nb and one Ho, it has 5 Se at 2.74 to 3.29 Å, 2 Nb at 3.09 to 3.26 Å and 2 Cu at 3.21 to 3.27 Å, where Cu had 4 Se at 2.42 Å and 2 Nb at 2.82 Å, and lies 1.1 Å off the site, and one Se atom has moved 0.8 Å away from the defect's site. At a charge of −1, with one unpaired electron and 79% of the atoms' spin on two Nb, it has 4 Se at 2.74 to 2.79 Å, 2 Nb at 3.06 to 3.10 Å and 1 Cu at 3.29 Å, where Cu had 4 Se at 2.42 Å and 2 Nb at 2.82 Å, and lies 0.8 Å off the site, and 2 Se atoms have moved 0.6 to 0.7 Å away from the defect's site.", "In r²SCAN another spin lay about as low at a charge of 0. The hybrid wasn't run with that spin, so such a charge may be more stable than it seems here."]}, "run_times": {"this_property": ["Our DFT code, r²SCAN single point, 2 runs (16 atoms): 21 s (24 k-points) and 43 s (120 k-points) on 4 vCPUs (AMD EPYC).", "Our DFT code, r²SCAN single point with band energies (16 atoms, 24 k-points, bands at 50 k-points): 20 s on 16 vCPUs (AMD EPYC).", "Our DFT code, r²SCAN single point with band energies (16 atoms, 24 k-points, bands at 18 k-points): 38 s on 4 vCPUs (AMD EPYC).", "Our DFT code, HSE06 single point with band energies (16 atoms, 36 k-points, bands at 3 k-points): 4.2 min on 16 vCPUs (AMD EPYC).", "Our DFT code, r²SCAN single point with band energies (16 atoms, 48 k-points, bands at 4 k-points): 33 s on 4 vCPUs (Intel Xeon).", "Our DFT code, r²SCAN DFPT Γ-point phonons, permittivity and Born charges with their ground state (16 atoms, 48 k-points, further k-points of its own for the field's response): 1.9 min on 16 vCPUs (AMD EPYC).", "Our DFT code, r²SCAN DFPT Γ-point phonons with their ground state (16 atoms, 162 k-points): 2.4 min on 16 vCPUs (AMD EPYC).", "pydefect, finite-size charge corrections, 23 runs: 2 to 4 s each on 4 vCPUs (AMD EPYC), summing to 73 s.", "Its runs, timed or not, include those on the perfect crystal, and the semilocal search for the defect's structures."]}}